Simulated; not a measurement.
{"formula": "C30H22Cl6N6Pd", "space_group": "P-1", "property": "spin–orbit splittings at the band edges", "method": {"name": "r²SCAN with spin–orbit coupling", "program": "dft", "known_error": "In our tests on 11 semiconductors with no atom heavier than tellurium, r²SCAN's split-off energies were typically 5% under the measured ones (in Carrier and Wei, arXiv:cond-mat/0403409), while its gaps are usually too narrow, and its spin splittings have had only one test against measurement (Sakano et al., arXiv:1205.3005)."}, "notes": ["The bands, and so the gap, were made self-consistent with spin–orbit coupling, with no atom moved.", "The crystal has an inversion, which with time reversal keeps every level twofold, so no band's spins are split.", "Coordinates of k are in the reciprocal axes of the conventional cell."], "caution": "The crystal's structure or ground state is in some doubt; see the notes after the results.", "structure": {"cell": {"a": 9.086, "b": 9.36, "c": 9.585, "alpha": 78.89, "beta": 84.58, "gamma": 66.21}, "sites": [["Pd", "1a", 0, 0, 0], ["C", "2i", 0.0455, 0.8817, 0.7186], ["C", "2i", 0.0582, 0.3233, 0.6481], ["C", "2i", 0.0681, 0.5746, 0.281], ["C", "2i", 0.0926, 0.6652, 0.1508], ["C", "2i", 0.1058, 0.1728, 0.735], ["C", "2i", 0.1299, 0.7452, 0.6559], ["C", "2i", 0.1565, 0.6873, 0.8935], ["C", "2i", 0.1792, 0.6038, 0.0319], ["C", "2i", 0.2024, 0.6233, 0.7653], ["C", "2i", 0.2509, 0.3188, 0.0139], ["C", "2i", 0.2872, 0.4339, 0.0583], ["C", "2i", 0.3501, 0.1606, 0.0546], ["C", "2i", 0.4248, 0.3843, 0.1381], ["C", "2i", 0.4525, 0.839, 0.3616], ["C", "2i", 0.4822, 0.7766, 0.8288], ["N", "2i", 0.015, 0.1786, 0.8539], ["N", "2i", 0.0619, 0.8487, 0.8596], ["N", "2i", 0.4817, 0.112, 0.1325], ["H", "2i", 0.025, -0.0001, 0.3337], ["H", "2i", 0.114, 0.3518, 0.5484], ["H", "2i", 0.1303, 0.448, 0.3108], ["H", "2i", 0.1343, 0.7392, 0.5441], ["H", "2i", 0.1446, 0.3515, 0.9524], ["H", "2i", 0.201, 0.063, 0.7159], ["H", "2i", 0.2749, 0.501, 0.7579], ["H", "2i", 0.3223, 0.0688, 0.0239], ["H", "2i", 0.3758, 0.8168, 0.7651], ["H", "2i", 0.458, 0.4692, 0.1754], ["H", "2i", 0.466, 0.1173, 0.7058], ["Cl", "2i", 0.3178, 0.9977, 0.4452], ["Cl", "2i", 0.346, 0.7849, 0.2494], ["Cl", "2i", 0.4391, 0.3264, 0.511]], "relaxed_in": "r²SCAN+rVV10", "starting_structure": "a measured one from the Crystallography Open Database"}, "values": {"r²SCAN_gap_without_the_coupling_eV": 1.94, "r²SCAN_gap_with_the_coupling_eV": 1.94, "valence_top_at": "zone-boundary point k = (0, 0, 0.5)", "conduction_bottom_at": "zone-boundary point k = (0.5, 0, 0.5)", "valence_spin_splitting_meV": 0, "valence_spin_splitting_coefficient_α_eV_Å": 0, "conduction_spin_splitting_meV": 0, "conduction_spin_splitting_coefficient_α_eV_Å": 0}, "ground_state": {"method": "r²SCAN+rVV10", "program": "dft", "energy_above_hull_meV_per_atom": 374, "magnetic_order": "none"}, "notes_on_the_results": {"notes": ["Without the coupling, neither edge is a threefold level that lies clear of the other bands, so no split-off energy is given.", "The remaining notes are on the crystal's structure and ground state.", "In our tests on crystals of molecules, so narrow a gap in r²SCAN+rVV10 was typically 25 to 40% narrower than HSE06's."]}, "run_times": {"this_property": ["r²SCAN single point, 2 runs (65 atoms): 17 s (18 k-points) and 32 s (60 k-points) on 16 vCPUs (Intel Xeon).", "r²SCAN single point with band energies, 3 runs (65 atoms, 18 k-points): from 22 s (bands at 15 k-points) to 42 s (bands at 70 k-points) on 16 vCPUs (Intel Xeon), summing to 1.7 min.", "r²SCAN+SOC single point with band energies (65 atoms, 18 k-points, with a search for the band edges over many further k-points): 52 s on 16 vCPUs (Intel Xeon).", "Together these used 54 vCPU-minutes."]}}